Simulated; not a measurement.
{"formula": "K4Nb6O17", "space_group": "Pnma", "property": "a calculation that gave no result", "of": "the band gap as a Kohn–Sham gap plus an explicit derivative discontinuity", "method": {"name": "the GLLB-SC potential, starting from the crystal as relaxed in r²SCAN", "program": "GPAW 26.7.0", "in_general": "Kuisma and colleagues' potential (2010) models exact exchange, and jumps when an electron is added. It runs self-consistently on the ground state's structure, in any antiferromagnetic order, without spin–orbit coupling. Against measured gaps (Tran and Blaha's list, 2017), at measured cells, ours err by 0.35 eV without bias for 29 common s–p semiconductors. They average 0.8 eV too high for 19 wide-gap insulators, and 0.9 too low for four copper(I) compounds. GPAW gives the levels and the discontinuity, and our own scripts find the band edges. Any check in JDFTx uses pseudopotentials from an atomic solver of our own, since it can't read GPAW's files."}, "notes": ["Its times may leave out other runs that it had begun."], "structure": {"cell": {"a": 33.088, "b": 7.829, "c": 6.496}, "sites": [["K", "4c", 0.0192, 0.25, 0.2214], ["K", "4c", 0.084, 0.25, 0.6629], ["K", "4c", 0.2174, 0.25, 0.3479], ["K", "4c", 0.281, 0.25, 0.8466], ["Nb", "4c", 0.4051, 0.25, 0.3574], ["Nb", "4c", 0.4514, 0.25, 0.8143], ["Nb", "8d", 0.1259, 0.0069, 0.2341], ["Nb", "8d", 0.1748, 0.0025, 0.7907], ["O", "4c", 0.0036, 0.25, 0.6286], ["O", "4c", 0.1199, 0.25, 0.211], ["O", "4c", 0.1694, 0.25, 0.7727], ["O", "4c", 0.3424, 0.25, 0.2813], ["O", "4c", 0.3805, 0.25, 0.6946], ["O", "4c", 0.4296, 0.25, 0.1056], ["O", "4c", 0.4545, 0.25, 0.5107], ["O", "8d", 0.068, 0.5118, 0.3057], ["O", "8d", 0.1087, 0.5125, 0.9091], ["O", "8d", 0.1488, 0.0033, 0.4937], ["O", "8d", 0.1793, 0.5018, 0.0889], ["O", "8d", 0.2255, 0.5238, 0.707]], "relaxed_in": "r²SCAN", "starting_structure": "a measured one from the Crystallography Open Database"}, "notes_on_the_results": {"notes": ["It was stopped before it finished."]}, "run_times": {"this_calculation": ["GPAW, GLLB-SC ground state and band-edge search, unfinished (108 atoms, 12 k-points): 7.7 h on 32 vCPUs (AMD EPYC)."]}}